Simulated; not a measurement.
{"formula": "Pr4SmN5", "space_group": "I4", "property": "relaxed structure and formation energy", "method": {"name": "r²SCAN", "program": "our DFT code", "known_error": "On compounds of trivalent lanthanides with 4f in the core in our tests, it missed measured volumes by 1.5% and five formation enthalpies by 0.1 eV per atom on average. Its competing phases and elements may have used any of our builds. Put on one zero, their energies agreed within 0.13 meV per atom in nine of ten, but about one magnetic run in fifty ended in another state."}, "notes": ["A learned potential took the relaxation's first steps, and DFT finished it. No distortion of lower symmetry was looked for, except any that an order of spins or orbitals brings, so the crystal may be unstable against one.", "The hull is built from a list of measured and predicted phases of these elements, in the same method. Most of those were relaxed by a learned potential and then loosely by DFT, which in a few left the potential's cell as it was.", "A label such as N1 counts that element's sites, in the structure's order.", "The formation energy is relative to double hcp Pr, rhombohedral Sm and N₂ molecules.", "Our list of phases has no other structure of this formula, so none was compared.", "Pr and Sm are calculated as trivalent, with their 4f electrons held in the core, so those moments and levels are left out. Their PAW files are pslibrary's, regenerated with an added f projector that was set by agreement with VASP.", "Holding 4f in the core leaves false steps in formation energy from one lanthanide to the next. The energy above the hull mostly cancels these steps. A frozen 4f shell overstates the lanthanides' contraction. In our r²SCAN tests against measured cells, insulators' volumes were typically 2% too large with Pr or Nd and 1 to 2% too small with Dy to Tm, against 0.5% too large with Y, La or Lu. Sm's empty 4f level may really lie below the conduction band, and narrow the gap."], "caution": "Some of these results are doubtful; see the notes after them.", "values": {"formation_energy_eV_per_atom": -1.545, "energy_above_hull_meV_per_atom": 5, "band_gap_eV": 0.21, "gap_is_direct": true, "least_direct_gap_eV": 0.21, "density_g_per_cm3": 7.46, "volume_Å3_per_atom": 17.45, "magnetic_order_without_4f_moments": "none", "dimensions_of_bonding": 3, "is_polar": true, "nearest_neighbours_Å": {"Sm–N": 2.44, "Pr–N": 2.51}, "neighbours": {"Pr": "6 N at 2.51 to 2.71 Å, 9 Pr (2 at 3.65, 3 at 3.67 and 4 at 3.68 Å) and 3 Sm (1 at 3.65, 1 at 3.66 and 1 at 3.68 Å) [PrN₆ octahedron, angles 86 to 93°]", "Sm": "6 N (1 at 2.44, 4 at 2.55 and 1 at 2.79 Å) and 12 Pr (4 at 3.65, 4 at 3.66 and 4 at 3.68 Å) [SmN₆ octahedron, uneven bonds]", "N1": "2 Sm at 2.44 and 2.79 Å and 4 Pr at 2.58 Å", "N2": "5 Pr at 2.51 to 2.71 Å and 1 Sm at 2.55 Å"}, "lowest_mixture_of_other_formulas": [{"formula": "PrN", "space_group": "Fm-3m", "share_of_atoms": 0.8, "formation_energy_eV_per_atom": -1.501, "structure_is_from": "the Materials Project"}, {"formula": "SmN", "space_group": "Fm-3m", "share_of_atoms": 0.2, "formation_energy_eV_per_atom": -1.745, "structure_is_from": "the Materials Project"}], "energy_above_that_mixture_meV_per_atom": 5}, "structure": {"cell": {"a": 8.171, "c": 5.227}, "sites": [["Pr", "8c", 0.1006, 0.2992, 0], ["Sm", "2a", 0, 0, 0.4965], ["N", "2a", 0, 0, 0.0303], ["N", "8c", 0.0983, 0.2955, 0.5193]], "relaxed_in": "r²SCAN", "before_relaxation": {"source": "a calculated one from the Alexandria database", "space_group": "I4", "cell": {"a": 8.179, "c": 5.239}, "sites": [["Pr", "8c", 0.1005, 0.2993, 0], ["Sm", "2a", 0, 0, 0.497], ["N", "2a", 0, 0, 0.0306], ["N", "8c", 0.0987, 0.296, 0.5206]]}}, "notes_on_the_results": {"notes": ["With a gap as narrow as this crystal's, r²SCAN can put the wrong valley lowest, as it does in Ge.", "Through its 6 N, Pr shares edges with 9 Pr and 3 Sm, and corners with 5 Pr (Pr–N–Pr 173 to 178°) and 1 Sm. Through its 6 N, Sm shares edges with 12 Pr, and corners with 4 Pr and 2 Sm (Sm–N–Sm 180°).", "No moments survive from a start with parallel spins.", "The band gap is direct, at the zone-boundary point k = (1, 0, 0). Here k is in the reciprocal axes of the conventional cell.", "In r²SCAN, a gap as narrow as this crystal's is often half the real one, or less."]}, "run_times": {"relaxation_and_ground_state": ["The learned potential PET-OMat, first guess at the structure, which DFT may not use (10 atoms): 9 s on 4 vCPUs (AMD EPYC).", "Our DFT code, r²SCAN single point, 4 runs (10 atoms): from 8 s (81 k-points, light settings) to 17 s (256 k-points) on 4 vCPUs (Intel Xeon), summing to 47 s.", "Our DFT code, r²SCAN relaxation (10 atoms, 108 k-points, 6 steps): 40 s on 4 vCPUs (Intel Xeon).", "Our DFT code, r²SCAN single point with band energies (10 atoms, 160 k-points, bands at 107 k-points): 10 s on 16 vCPUs (Intel Xeon).", "Our DFT code, r²SCAN single point with band energies, 3 runs (10 atoms, 160 k-points): from 12 s (bands at 13 k-points) to 22 s (bands at 16 k-points) on 4 vCPUs (Intel Xeon), summing to 50 s.", "Together these used 12 vCPU-minutes."]}}